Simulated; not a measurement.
{"film": "amorphous In–Al–Zn oxide (In:Al:Zn = 3:1:2)", "defect": "one added H", "series": "Added H atoms in amorphous In–Al–Zn oxide (In:Al:Zn = 3:1:2), from site to site", "method": "Plane-wave PAW DFT in our DFT code, at the one k-point (¼, ¼, ¼) and at the film's own fixed lattice. r²SCAN found the structures, with the middle of a smooth cutoff at 330 eV in the searches and then at 540 eV. HSE06, DD-PBE0 and HISS are single points at those structures, at 510 eV. DD-PBE0 has 1/ε∞ = 0.274 of exact exchange, by the film's calculated ε∞, and HISS is a double range-separated hybrid. An even number of electrons was relaxed without spin, and then tested for a lower magnetic state in r²SCAN, but in the hybrids only at saddles with a narrow gap. \"HSE06, relaxed\" is no single point, but has each structure converged again in HSE06. At each charge DFT relaxed starting structures about the site, and for a full shell that stayed there a learned potential proposed more. The lowest form at the site was taken, which needn't be the lowest in the cell. Where hops were searched, it then settled, step by step, into any lower minimum that it reaches with its electrons kept, either over less than 0.2 eV or, if that minimum is no hop away, by a way no higher than its lowest hop. Values are for the settled form unless they say otherwise. H was searched throughout one sphere, of radius 3.5 Å about an O, so its forms lie at different places. At +1 it's a hydroxyl. At −1 it was searched as H⁻ on metal, and separately as a hydroxyl beside two electrons that metals trap within 4.2 Å of the H, and a level takes the lower of those in each method unless it says otherwise. That second search mostly began by drawing two metals together as the O between them made way, or by making room for a lone pair on any Sn, Sb or Ge. It had no learned potential, hops or settling, so how fast its form arises is unknown, and charge 0 wasn't started from it. A formation energy has the Fermi level at the conduction edge, counts O from ½O₂ and H from ½H₂ at rest, and has Kumagai and Oba's correction for a charge's images. A level (q/q′) is the Fermi level at which those charges tie. Levels are counted from the same method's conduction edge in the perfect cell, with its atoms at rest, so a negative one is in the gap and a positive one in the band. That edge is at Γ, from a 2×2×2 mesh. Electrons that spread over more than a quarter of the atoms are the band's, and give no value. Atoms' shares and charges, lengths and harmonic wavenumbers are r²SCAN's. A free energy adds the ideal gas and three modes for each atom that comes or goes, and no other change in the film's vibrations or edges. To see whether the glass itself had relaxed, each full shell's form was undone, with any missing O put back in the best of up to 25 holes. A form one hop away wasn't, and may include such a gain. It's the end of one of the lowest few hops, and others may end lower. A metal counts as bonded to O and to H within 2.65 and 2.45 Å for In, 2.35 and 2.2 Å for Al and 2.5 and 2.25 Å for Zn. A bond to O is broken or made if it passes that by 0.15 Å on both sides. Coordinates are in Å from the O, the vacant site, the H or the middle of two H.", "film's_making": "The film is modelled by 6 cubic and periodic cells of 154 atoms, with no surface and no hydrogen of their own. They're fully oxidised (In at +3, Al at +3, Zn at +2), so no cation dopes them, and they have no carriers. A learned potential cooled each from a melt, at 30 K/ps from 1,900 to 700 K, at no pressure. Its cations began mixed at random, and cells so small can't show whether they would separate. r²SCAN relaxed the cells to zero pressure, though a cube keeps a shear stress, mostly of 1 to 2 GPa, and aged them: it put a vacancy (neutral, and +2) or a proton at each O, or a hydride beside each metal atom, relaxed, undid that and relaxed again, and kept forms that were over 0.04 eV lower with no O–O or metal–metal bond. A wider search can still find lower ones. A sputtered or ALD film isn't made so, and its structure may differ.", "known_errors": "A random sample of defects was repeated, across some tens of amorphous oxides of In or Sn with various other cations. At the same structures, 34 r²SCAN levels differed in VASP by 0.03 eV, and 70 formation energies by 0.05 (root mean squares; 2 and 4% of the gap). From each method's conduction edge, 136 levels lay on average 0.53 eV higher in r²SCAN than in the RPA with G₀W₀'s edge, and 0.38 higher in HSE06 (20 and 14% of G₀W₀'s gap). DD-PBE0's and HISS's differed from the RPA's by 2 and 4% of it (root mean squares), though their gaps are 19 and 23% wider. None of those was a one-electron level, or that of a hydroxyl's own search. At 16 sites in ten oxides with other cations than In, Ga and Zn, about 50% more starts were added to r²SCAN's search for a hydroxyl at −1. Fourteen kept their energy within 0.05 eV. One came out 0.09 eV higher, and one 0.74 lower, which lowers its level by about a third of r²SCAN's gap. The following tests are of the same methods in amorphous In–Ga–Zn oxides. At 34 sites r²SCAN's search was repeated with twice the effort and another seed. Of their 60 forms, 49 kept their energy within 0.05 eV. Seven came out lower, by up to 0.4 eV (about 30% of r²SCAN's gap), and four higher, by up to 0.75. Forms in five compositions were relaxed again in cells eight times as large, in r²SCAN at the lower cutoff and with no new search. Some bare vacancies then gave their electrons to the band, and fell by 0.4 to 1.5 eV (30% of r²SCAN's gap or more), so the small cell can hold forms that a film wouldn't. They were all three neutral ones whose filled level lay within 0.3 eV of the conduction edge, three of 13 from there to 0.7, and seven of nine at +1 within 0.6, but none of 13 deeper forms. With electrons kept at the defect, 39 levels moved by 0.05 eV (root mean square; 4% of that gap), and 81 formation energies by 0.06, but 20 others, in which more than five atoms move over 0.5 Å, by 0.18 (15%). Those tests were made before the hydroxyl was searched at −1. With about twice the starts its energy stayed within 0.05 eV at 17 of 24 sites, fell at six, by up to 0.3 eV (about 25% of r²SCAN's gap), and rose at one, by 0.4. A site then also starts from the whole cell's other minima, which lowered about one in eight, by a median of 0.3 eV and up to 1.2. Others may be missed by as much. In cells eight times as large, 20 forms with two electrons trapped beside one H were relaxed again too. Five of the nine whose filled level lay over r²SCAN's conduction edge or within 0.3 eV of it gave them to the band, but none of 11 deeper ones. With their electrons kept, their levels moved by 0.05 eV (root mean square; 3% of r²SCAN's gap). With the hydroxyl, 13 r²SCAN levels differed in VASP by 0.02 eV (2% of the gap), and 11 lay on average 0.57 eV over the RPA's, HSE06's 0.36 over, DD-PBE0's 0.04 under and HISS's 0.06 over (19, 12, 1 and 2% of G₀W₀'s gap). The correction for images puts its whole charge at the H, which by a model of two point charges lowers its level by about 0.02 eV.", "lab_check": "Nothing that this method gives for defects in this film has been checked against measurements. Against six measured amorphous oxides with Sn or Mg, HSE06's gaps were on average 31% too narrow, and HISS's and DD-PBE0's 12 and 15% off (root mean squares). What follows is of the same method in oxides of In, Ga and Zn alone. We found no measured thermodynamic level or formation energy of this defect in an amorphous film, so those and their trends with composition are unchecked. r²SCAN and HSE06 make H a shallow donor in crystalline ZnO, In₂O₃ and β-Ga₂O₃, as H or muonium is observed to be, while DD-PBE0 and HISS put its (+1/−1) level 0.3 eV under β-Ga₂O₃'s conduction edge. In dense amorphous InGaZnO₄ each method makes the lowest H⁺ stabler than the lowest H⁻ up to the conduction edge, in all eight cells, and in HSE06 no neutral atom was stable at any of 58 sites, as measured carriers and muons imply. A hydroxyl beside two trapped electrons, which was searched after that check, is stabler than the cell's lowest H⁺ at the edge in one of them in DD-PBE0 and HISS, and in none in r²SCAN or HSE06. With no bar set, H⁻'s filled level there (at the 50 or so sites where it stood out from the valence band) was on average 27% shallower in HSE06 than a measured state that grows with H but may be OH's, and 3 to 6% deeper in HISS and DD-PBE0. Five of hydrogen's harmonic wavenumbers in crystalline ZnO and In₂O₃ were 5.3% from measured ones in r²SCAN (root mean square, with the stretches' anharmonicity taken out), which just misses our bar of 5%. HSE06's gap of amorphous InGaZnO₄ is 21% under measured ones, and DD-PBE0's and HISS's are 8 to 9% over.", "cell": {"atoms": "In33 Al11 Zn22 O88", "side_Å": 12.61, "film's_density_g/cm³": 5.88}, "site": "cell 5, site 90, an O that was chosen at random, apart from its cell's others", "cell's_gap_eV": {"r²SCAN": 1.46, "HSE06": 2.54, "DD-PBE0": 3.46, "HISS": 3.43, "HSE06, relaxed": 2.64}, "calculated_static_permittivity_in_the_correction": 13.8, "charges": [{"charge": "+1", "starting_structures": "60, of which 14 went to another place or bonding", "hydrogen_is": "a hydroxyl", "hydrogen": [{"nearest_O_Å": 0.97, "next_O_Å": 2.7, "between_those_O_Å": 3.01, "nearest_O's_metals": "In at 2.23 Å (6 O), In at 2.25 Å (6 O), In at 2.29 Å (6 O)", "Bader_charge_e": 0.58}], "from_the_chosen_site_Å": 2.83, "film's_change": {"furthest_move": "O by 0.36 Å"}, "atoms_within_3.5_Å_xyz": "H 0.00 0.00 0.00; O -0.23 0.76 0.56; In -2.50 0.59 0.31; In 1.75 1.71 0.97; O 0.31 -1.87 1.93; O 0.06 -0.23 -2.75; In -0.47 0.16 2.72; O 2.72 -0.37 0.64; O -2.38 -1.63 0.25; Zn 1.83 -2.17 0.75; O 2.26 1.58 -1.06; O -2.45 0.95 -1.68; In 0.85 1.73 -2.64; Zn 0.57 -2.08 -2.69; O 1.48 1.20 2.92", "H's_wavenumbers_cm⁻¹": [3687, 908, 588], "formation_energy_eV": {"r²SCAN": -0.75, "HSE06": -0.56, "DD-PBE0": -0.18, "HISS": -0.24, "HSE06, relaxed": -0.51}, "of_which_the_images'_correction_in_r²SCAN_eV": 0.12, "a_lower_form_one_hop_away": {"hop": "the proton moves to another O", "barrier_in_r²SCAN_eV": 0.6, "formation_energy_eV": {"r²SCAN": -0.82, "HSE06": -0.66, "DD-PBE0": -0.27, "HISS": -0.31, "HSE06, relaxed": -0.59}}, "to_add_for_a_free_energy_eV": {"for its H, against 0.05 bar of H₂": {"100 °C": 0.44, "250 °C": 0.56}}}, {"charge": "0", "searched_without": "any start from the hydroxyl beside trapped electrons, which with one electron may be a form too, and the lowest", "starting_structures": "2, of which 2 gave electrons to the conduction band", "no_form": "r²SCAN found none here, and the hybrids weren't tried."}, {"charge": "−1", "searched_as": "H⁻ on metal", "starting_structures": "45, of which 12 went to another place or bonding and 4 gave electrons to the conduction band", "hydrogen_is": "H on metal", "hydrogen": [{"nearest_O_Å": 2.522, "its_metals": "Zn at 1.68 Å (3 O), Zn at 1.76 Å (4 O)", "Bader_charge_e": -0.44}], "from_the_chosen_site_Å": 3.26, "film's_change": {"furthest_move": "Zn by 0.97 Å", "move_over_0.5_Å": "1 Zn and 1 O", "bonds_broken": "2 Zn–O", "bonds_made": "1 Zn–O"}, "atoms_within_3.5_Å_xyz": "H 0.00 0.00 0.00; Zn 1.08 -0.33 1.24; Zn 0.41 -0.77 -1.52; O 1.64 -1.92 -0.01; O 0.02 0.98 -2.43; O -0.41 2.28 1.84; O 0.19 -0.55 2.97; O -2.63 -0.42 1.49; O -2.16 2.22 -0.70; O 2.58 0.88 1.65; In 0.63 2.79 -1.61; O -0.73 -2.12 -2.42; In -2.41 1.83 1.31; In -2.06 1.00 -2.47; In -1.48 -1.88 2.40; O 2.03 2.77 -0.07", "H's_wavenumbers_cm⁻¹": [1416, 1104, 497], "highest_filled_Kohn–Sham_level_with_over_8%_on_H,_where_near_or_over_the_valence_edge_eV": {"r²SCAN": -0.98, "HSE06": -1.92, "DD-PBE0": -2.83, "HISS": -2.71, "HSE06, relaxed": -2.07}, "formation_energy_eV": {"r²SCAN": 1.51, "HSE06": 1.33, "DD-PBE0": 0.92, "HISS": 0.95, "HSE06, relaxed": 1.26}, "of_which_the_images'_correction_in_r²SCAN_eV": 0.09, "a_lower_form_one_hop_away": {"hop": "H moves among the metals", "barrier_in_r²SCAN_eV": 0.36, "formation_energy_eV": {"r²SCAN": 1.21, "HSE06": 1.1, "DD-PBE0": 0.7, "HISS": 0.71, "HSE06, relaxed": 1.07}}, "to_add_for_a_free_energy_eV": {"for its H, against 0.05 bar of H₂": {"100 °C": 0.3}}}, {"charge": "−1", "searched_as": "a hydroxyl beside two trapped electrons", "starting_structures": "93, of which 43 gave electrons to the conduction band, 10 went to another place or bonding and 5 trapped their charge elsewhere in the film", "hydrogen_is": "a hydroxyl", "hydrogen": [{"nearest_O_Å": 0.981, "next_O_Å": 1.88, "between_those_O_Å": 2.76, "nearest_O's_metals": "Zn at 1.92 Å (4 O), In at 2.21 Å (4 O)", "Bader_charge_e": 0.61}], "trapped_electrons": {"of_the_highest_filled_level": "In with 4 O has 20% (and gains 0.64 e), In with 4 O has 12% (and gains 0.33 e)", "closest_of_those_metals": "In–In at 2.97 Å, against 3.49 in the perfect film"}, "from_the_chosen_site_Å": 2.89, "film's_change": {"furthest_move": "O by 1.63 Å", "move_over_0.5_Å": "1 O", "bonds_broken": "2 In–O and 1 Zn–O", "bonds_made": "1 Zn–O"}, "atoms_within_3.5_Å_xyz": "H 0.00 0.00 0.00; O 0.52 -0.22 -0.80; O -0.41 1.29 1.31; In 0.52 1.68 -1.94; Zn 0.34 -1.79 -1.89; Zn 1.70 -1.72 1.28; In -2.51 0.97 0.95; O 2.60 0.07 1.27; O -2.49 -1.27 0.86; O 0.23 -1.53 2.52; O 2.14 2.06 -0.49; In 1.52 2.12 1.54; O -2.56 1.28 -1.06; O 1.51 -2.80 -0.43; Al 3.25 0.69 -0.23; In -1.87 0.16 -2.83; In -0.57 0.58 3.30", "H's_wavenumbers_cm⁻¹": [3422, 905, 699], "trapped_electrons'_Kohn–Sham_level_eV": {"r²SCAN": 0.07, "HSE06": -0.35, "DD-PBE0": -1.12, "HISS": -0.68, "HSE06, relaxed": -0.63}, "formation_energy_eV": {"r²SCAN": 1.24, "HSE06": 1.05, "DD-PBE0": 0.69, "HISS": 0.91, "HSE06, relaxed": 0.99}, "of_which_the_images'_correction_in_r²SCAN_eV": 0.07, "to_add_for_a_free_energy_eV": {"for its H, against 0.05 bar of H₂": {"100 °C": 0.43}}, "relaxed_at_+1,_in_r²SCAN_at_the_lower_cutoff": {"over_the_form_given_at_+1_eV": 0.16, "film's_furthest_atom_from_its_first_place_Å": 0.4}}], "level_(+1/−1)_from_the_conduction_edge_eV": {"r²SCAN": 1.0, "HSE06": 0.8, "DD-PBE0": 0.43, "HISS": 0.57, "HSE06, relaxed": 0.75}, "that_level_with_each_form_at_−1_eV": {"searched as H⁻ on metal": {"r²SCAN": 1.13, "HSE06": 0.95, "DD-PBE0": 0.55, "HISS": 0.59, "HSE06, relaxed": 0.88}, "searched as a hydroxyl beside two trapped electrons": {"r²SCAN": 1.0, "HSE06": 0.8, "DD-PBE0": 0.43, "HISS": 0.57, "HSE06, relaxed": 0.75}}, "that_level_with_the_lower_forms_one_hop_away_eV": {"r²SCAN": 1.01, "HSE06": 0.85, "DD-PBE0": 0.48, "HISS": 0.51, "HSE06, relaxed": 0.79}, "stable_charge_at_the_conduction_edge,_before_any_hop": {"r²SCAN": "+1", "HSE06": "+1", "DD-PBE0": "+1", "HISS": "+1", "HSE06, relaxed": "+1"}, "those_methods_agree_on_it": true, "notes": ["In the second form at −1, in r²SCAN, the highest filled level lies over the conduction edge or within 0.3 eV of it, so in a larger cell the band may take its electrons."], "note_on_the_runs": "A run of rough relaxations has up to four, with the time of all and the steps of the longest.", "run_times": ["rough r²SCAN relaxations of a search, in our DFT code, 59 runs (154 to 155 atoms): 72 to 1,872 s each on 4 vCPUs (AMD EPYC, Intel Xeon).", "relaxations with a learned potential, and not DFT, 2 runs (155 atoms): 6 s each on one shared H100.", "r²SCAN relaxation and single point, in our DFT code, 4 runs (154 to 155 atoms): 201 to 413 s each on 8 vCPUs (AMD EPYC, Intel Xeon).", "single points in HSE06, DD-PBE0, HISS, with the search for lower states, in our DFT code, 3 runs (155 atoms): 602 to 876 s each on 16 vCPUs (AMD EPYC, Intel Xeon).", "HSE06 relaxation and single point, in our DFT code, 3 runs (155 atoms): 417 to 1,157 s each on 16 vCPUs (AMD EPYC, Intel Xeon).", "r²SCAN force constants by finite differences, in our DFT code, 3 runs (155 atoms): 287 to 703 s each on 8 vCPUs (Intel Xeon).", "the molecule H₂ in each method, in our DFT code (2 atoms): 158 s on 8 vCPUs (AMD EPYC).", "single points in HSE06, DD-PBE0, HISS, with the search for lower states, in our DFT code (154 atoms): 62 s on one H100.", "HSE06 relaxation and single point, in our DFT code (154 atoms): 26 s on one H100.", "single points in r²SCAN, HSE06, DD-PBE0, HISS, with the search for lower states, in our DFT code (154 atoms): 115 s on one H100.", "single points in HSE06, with the search for lower states, in our DFT code (154 atoms): 33 s on one H100."]}